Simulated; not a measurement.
{"formula": "Rb2NaNpS4", "space_group": "P2/m", "property": "orbital make-up of the electronic states", "method": {"name": "r²SCAN+rVV10, with Löwdin's projections of the states", "program": "our DFT code", "known_error": "In our tests on 61 crystals, our DFT code and VASP agreed within 0.05 eV on a centre and 1 point on a share nine times in ten, but another choice of orbitals often changes a share by 10 to 60% of itself, and typically moves a centre by 0.1 eV, or by 0.3 for an early metal's d and 0.7 for a metal's p."}, "notes": ["Our DFT code projects the states on free atoms' orbitals, made orthogonal by Löwdin's method, and our own script averages over energy, so counts and shares are approximate.", "A shell's centre is the mean energy of the middle 80% of its filled states, over all its element's atoms, and its marks are the means around their 10% and 90% points. Its count includes its share of the bonds, so a formally empty shell has one too.", "Energies are from the valence-band top, and states are counted down to −12 eV, or −17 for Rb 4p, Np 6d and S 3p. A shell may have gaps between its marks, so its centre is a mean and needn't be a level. Weight in a distant band can pull a mark far out, and the centre too.", "In reality the 5f states of Np are much changed by spin–orbit coupling and by correlation, which are left out, so their figures are only a rough guide.", "The shares of the highest filled and the lowest empty state are means over any states that are degenerate with them. Those within 0.3 eV can differ, since a flatter band nearby can outweigh that state.", "The rest of the states lies in shells that aren't named, such as most elements' outer s, or in no orbital, as between the atoms. Most metals' empty p shells aren't projected on, so their neighbours' counts and shares take in part of that weight.", "The d shell of Np is wide enough to take in part of the neighbours' states, so its weight in the filled states can be too high.", "These states are calculated without spin–orbit coupling, which would split Rb 4p.", "The remaining notes are on the crystal's structure and ground state.", "A partly filled 5f shell has several states in r²SCAN, and a calculation can end in one that is up to 0.1 eV per atom above the lowest, with another gap and another ranking of the magnetic orders.", "The ground state's moments on neptunium are the spins alone, without the orbital moments that spin–orbit coupling brings. The real moments on neptunium, and their order, may be quite different, or they may vanish.", "r²SCAN puts the filled 5f levels of neptunium too high and the empty ones too low, so the real gap may be much wider than r²SCAN's.", "With spin–orbit coupling a gap in r²SCAN+rVV10 is usually too narrow, so it needn't be nearer the real one than the gap without.", "r²SCAN+rVV10 can choose the wrong magnetic order, or give one to a crystal that really has none."], "values": {"filled_shells": {"Rb 4p": {"electrons_per_atom": 6.0, "centre_eV": -10.72, "lower_mark_eV": -11.5, "upper_mark_eV": -10.1}, "Np 6d": {"electrons_per_atom": 2.5, "centre_eV": null, "lower_mark_eV": null, "upper_mark_eV": -1.7}, "Np 5f": {"electrons_per_atom": 3.9, "centre_eV": -1.12, "lower_mark_eV": -1.9, "upper_mark_eV": -0.4}, "S 3p": {"electrons_per_atom": 4.7, "centre_eV": -1.78, "lower_mark_eV": -2.9, "upper_mark_eV": -0.8}}, "shares_within_0.3_eV_of_the_valence_band_top_percent": {"Np 5f": 64, "S 3p": 32, "Np 6d": 2, "the rest": 2}, "shares_within_0.3_eV_of_the_conduction_band_bottom_percent": {"Np 5f": 73, "S 3p": 22, "Np 6d": 1, "the rest": 4}, "shares_of_the_highest_filled_state_percent": {"Np 5f": 75, "S 3p": 24, "the rest": 1}, "shares_of_the_lowest_empty_state_percent": {"Np 5f": 78, "S 3p": 17, "the rest": 4}}, "structure": {"cell": {"a": 7.012, "b": 4.122, "c": 7.874, "beta": 107.24}, "sites": [["Rb", "1a", 0, 0, 0], ["Rb", "1e", 0.5, 0.5, 0], ["Na", "1f", 0, 0.5, 0.5], ["Np", "1g", 0.5, 0, 0.5], ["S", "2m", 0.2689, 0, 0.6905], ["S", "2n", 0.2876, 0.5, 0.3078]], "relaxed_in": "r²SCAN+rVV10", "starting_structure": "a calculated one from the Alexandria database"}, "ground_state": {"method": "r²SCAN+rVV10", "program": "our DFT code", "energy_above_hull_meV_per_atom": 62, "magnetic_order": "antiferromagnetic"}, "notes_on_the_results": {"notes": ["Part of Np 6d lies far down, among the s bands, which pull its lower mark down to −11.9 eV, and can pull its centre too, which comes out at −4.12 eV, so neither is given as a value.", "The highest energy at which Rb 4p holds most of the states is −9.75 eV, and the next band begins 6.35 eV above that."]}, "run_times": {"this_property": ["Our DFT code, r²SCAN+rVV10 single point with density of states (16 atoms, 84 k-points, 560-point k-mesh for the density of states, spin-polarised): 2.0 min on 16 vCPUs (Intel Xeon)."]}}